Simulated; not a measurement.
{"formula": "V6NS2", "space_group": "C2/m", "property": "magnetic ordering temperature, exchange couplings and magnons", "method": {"name": "r²SCAN linear response, with a classical Monte Carlo", "program": "The DFT code and UppASD 6.0.2"}, "notes": ["The spins are turned slightly, with all the electrons free to relax, and the energy is mapped on E = −Σ J e·e over pairs of unit vectors, so a positive J favours parallel spins.", "The model leaves out anisotropy, which can hold a collinear order against a small gain.", "The Curie–Weiss temperature is much rougher than an ordering temperature, and can have the wrong sign where couplings compete.", "A coupling's neighbours are the number of such pairs that an atom of its first site has, on average.", "An element's sites are numbered as they come in the structure."], "caution": "Some of these results are doubtful; see the notes after them.", "values": {"neel_temperature_K": null, "mean_field_temperature_K": null, "curie_weiss_temperature_K": -253, "model_keeps_the_order": false, "magnon_bandwidth_meV": null, "mean_spins_with_what_they_induce_μB": {"V1": 0.53, "V2": 0.31, "V3": 0.83}, "chief_couplings": [{"pair": "V3–V3", "distance_Å": 2.47, "neighbours": 1, "spins": "opposed", "J_meV": -70.0}, {"pair": "V3–V3", "distance_Å": 3.13, "neighbours": 2, "spins": "parallel", "J_meV": 7.2}, {"pair": "V3–V3", "distance_Å": 3.99, "neighbours": 2, "spins": "opposed", "J_meV": -3.7}, {"pair": "V1–V2", "distance_Å": 2.63, "neighbours": 2, "spins": "opposed", "J_meV": -7.5}, {"pair": "V1–V2", "distance_Å": 2.72, "neighbours": 2, "spins": "parallel", "J_meV": -3.5}, {"pair": "V2–V3", "distance_Å": 2.68, "neighbours": 1, "spins": "opposed", "J_meV": -7.7}, {"pair": "V2–V2", "distance_Å": 2.71, "neighbours": 2, "spins": "opposed", "J_meV": -3.7}, {"pair": "V1–V3", "distance_Å": 2.81, "neighbours": 2, "spins": "parallel", "J_meV": -5.6}, {"pair": "V1–V3", "distance_Å": 2.91, "neighbours": 2, "spins": "opposed", "J_meV": -4.8}]}, "structure": {"cell": {"a": 9.735, "b": 3.127, "c": 7, "beta": 91}, "sites": [["V", "4i", 0.0449, 0, 0.7156], ["V", "4i", 0.3535, 0, 0.567], ["V", "4i", 0.3776, 0, 0.9496], ["N", "2a", 0, 0, 0], ["S", "4i", 0.2643, 0, 0.2437]], "relaxed_in": "r²SCAN", "starting_structure": "a calculated one from the Alexandria database"}, "ground_state": {"method": "r²SCAN", "program": "dft", "energy_above_hull_meV_per_atom": 147, "magnetic_order": "antiferromagnetic", "kind_of_order_is_decided_in_this_method": false}, "notes_on_the_results": {"notes": ["In this calculation it is a metal.", "All of one atom's couplings add up to: V1 +25.4, V2 +22.5, V3 +110 meV. In such a sum each counts as positive where it favours this order. The model fades them out between 12 and 24 Å, and each sum is of the faded ones, though the chief couplings are given whole. In the model, parallel spins lie 53 meV per spin above this order, with the structure held.", "Cooled in UppASD, the model ends in a spiral or canted state, 0.27 meV per spin below this order. That gain is 1.0% of the cooled state's energy. In that state the V2–V2 pairs at 2.71 Å that are opposed in this order have a mean cosine of +0.39, and the V1–V2 pairs at 2.72 Å that are parallel in this order have a mean cosine of −0.80.", "In a classical Monte Carlo (UppASD) the cooled state orders at 128 K, against 391 K in mean field. Since that state isn't the collinear order that was calculated, neither of its temperatures is given as a value. Couplings from small turns may not hold so far from the calculated order, so they suggest only that turning some spins would lower it. Moments this small change their size as they turn, which the model leaves out, so the temperatures may be wrong by a factor of two or more.", "The response is on a k-mesh of 864 points, with a smearing of 0.1 eV.", "A metal's distant couplings converge slowly. In our test on 142 metals of up to 16 atoms, by the force theorem, a k-mesh 1.5 times as fine, with the couplings faded out by 36 Å, changed the mean-field temperature by a median 1%. It changed those stiffnesses and magnon speeds that we would give as values by a median 3%, and one in ten by over 14%, and it reversed the order's stability against small turns in 9 of the metals.", "The remaining notes are on the crystal's structure and ground state.", "The magnetic order is undecided, since the lowest states are too close to rank with confidence. DFT often gives a metal weak moments that the real one lacks, so this one's may not be real."]}, "run_times": {"this_property": ["r²SCAN single point (9 atoms, 144 k-points, spin-polarised, light settings): 33 s on 4 vCPUs (Intel Xeon).", "r²SCAN single point with exchange couplings (9 atoms, 864 k-points, spin-polarised): 42 min on 16 vCPUs (Intel Xeon).", "UppASD, classical Heisenberg Monte Carlo temperature scan with the model's ground state (6 spins and 9,824 couplings per cell, supercells of some thousands of spins): 18 min on 4 vCPUs (Intel Xeon).", "Together these used 13 vCPU-hours."]}}